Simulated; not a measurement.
{"subject": "Diffusion of Ni in place of Al, with one Al vacancy, along the coincidence interface of Al3Sc(111) with O-terminated α-quartz SiO2(0001)", "series": ["Vacancies, alone or with a guest, diffusing along the coincidence interface of Al3Sc(111) with O-terminated α-quartz SiO2(0001), in which the moving element changes", "Diffusion of Ni in place of Al, with one Al vacancy, along interfaces of Al3Sc (L12), in which the liner or cap changes"], "method": "Plane-wave PAW r²SCAN, at a cutoff of 540 eV, with no spin–orbit coupling, zero-point energy, tunnelling or entropy. The periodic cell has 148 sites and one defect, 10.0 Å from its images. Its size is fixed, as are the atoms at its second interface, 15.5 Å away through the Al3Sc and 10.6 Å on the other side. The perfect crystal's cell has 108 sites, and meshes that are about as dense. A learned potential proposed the defect's forms and the hops between them, some of several atoms at once, from 4.5 Å into the Al3Sc, where heights are negative, to 1.0 Å beyond the interface. The guest wasn't tried on the sites of the SiO2 or inside that, where it may lie lower. An optimiser of ours then relaxed on r²SCAN's forces the forms that might be lowest, and the forms and saddles of the lowest routes, aiming at 0.03 eV/Å, on 4 k-points and with a Gaussian smearing of 0.25 eV. It passed by those of the host's hops that the potential, corrected by the case's DFT results, put about 0.3 eV or more under their route's top. Hops in which atoms pass from site to site in a ring round the cell, or that take an antisite about half its width from the rest of the defect, were left out. Each relaxed hop was traced from end to end, in steps that move no atom by more than about 1 Å, so a short one may have no points but its ends and its top. No frequencies were calculated. Each energy is a single point on 27 k-points, with a search for lower electronic states, extrapolated from a smearing of 0.15 eV. There the program solves a few k-points and interpolates to the rest, and the search's trials take a coarser mesh. The other methods are such single points on r²SCAN's deciding structures, on 27 k-points, scaled to their own volume of Al3Sc: PBEsol (510 eV, lengths × 0.9961) and RPBE (510 eV, lengths × 1.0128). Lengths, charges and moments are r²SCAN's. A route is a chain of hops that carries Ni on without end, at least partly along the named direction, and its migration barrier is its highest point over that defect's lowest form. A guest and its vacancy or extra atom travel together, within about half the cell's width, so routes on which they part are left out. Of the host's atoms only Al was sent from site to site, so forms and routes with antisites weren't sought, though any that turned up count. They could raise or lower the barrier. Each migration barrier counts from the lowest state in its own cell, so where the interface binds the mover it can have a higher one than the crystal and still carry more.", "known_errors": "In random cases without a gap, a second search, twice as hard and on another potential, changed the easiest direction's value by 0.03 eV on average (2% of the mean value), and by over 0.1 eV in 4 of 32, and the other direction's by 0.02 eV on average (1% of the mean value), and by over 0.1 eV in 3 of 32. In tests, mostly of metals' grain boundaries, a new search in a cell of about twice the area changed the easiest direction's value by 0.15 eV on average (8% of the mean value), and by over 0.1 eV in 7 of 12, and the other direction's by 0.13 eV on average (6% of the mean value), and by over 0.1 eV in 3 of 11. One ordered boundary or interface at 0 K isn't a real one, which is more disordered and has many routes. ", "lab_check": "This sort missed its lab check, of activation energies along wires' interfaces. Differences between liners or caps were off by 0.39 eV, or 128% of their measured size. Real liners and caps are often amorphous, and ours are crystals.", "clean_interface": {"method": "r²SCAN", "surface_cells_of_wire_and_partner": [3, 4], "angle_between_their_shortest_lattice_vectors_deg": 30.0, "wire_strain_percent": 0, "partner_principal_strains_percent": [1.7, 1.7], "wire_thickness_A": 15.5, "partner_thickness_A": 10.6, "wire_atoms_in_a_full_layer": 12, "wire_atoms_added_at_the_interface": 8, "wires_outer_layers": [{"atoms": 8, "spacing_from_the_partners_first_layer_A": 1.27}], "pairs_across_the_interface": {"Al-O": {"shortest_A": 1.75, "within_2.24_A": {"pairs_per_nm2": 10.4, "mean_A": 1.86}}, "Al-Si": {"shortest_A": 2.98}, "Sc-O": {"shortest_A": 2.05, "within_2.83_A": {"pairs_per_nm2": 6.9, "mean_A": 2.21}}, "Sc-Si": {"shortest_A": 3.06, "within_3.37_A": {"pairs_per_nm2": 2.3, "mean_A": 3.07}}}, "work_of_parting_one_layer_within_the_wire_J_m2": 2.08, "partner": "Every layer of it has distorted, by 0.23 to 0.9 Å.", "found_by": "learned potentials' searches over translations and the number of the wire's formula units, with the lowest forms relaxed in r²SCAN. The orientation and termination were chosen, and the interface was kept sharp."}, "doubts": ["Some of these results are doubtful; see the notes after them."], "in_the_perfect_crystal": [{"defect": "Ni in place of Al, with one Al vacancy", "searched": {"PET-MAD": {"starts": 30, "forms": 10, "paths": 31}, "r²SCAN": {"forms": 10, "paths": 6, "further_tops_looked_at": 2}}, "forms": [{"form": "A", "Ni": {"neighbours_A": {"Al": [2.76, 2.76, 2.76, 2.77, 2.78, 2.78, 2.78, 2.79], "Sc": [2.91, 2.91, 2.93, 2.93]}, "next_atom_beyond_those_A": 4.07, "Voronoi_volume_A3": 15.8, "from_the_nearest_Al_site_A": 0.02, "Bader_charge_e": -1.18, "moment_muB": 0.0}, "emptiest_Al_site_before_it_was_emptied": {"neighbours_A": {"Sc": [2.89, 2.89, 2.89, 2.89], "Al": [2.89, 2.89, 2.89, 2.89, 2.89, 2.89, 2.89, 2.89]}, "next_atom_beyond_those_A": 4.09, "Voronoi_volume_A3": 17.1}, "nearest_atom_to_that_site_now_A": 2.85, "Ni_to_that_A": 5.76, "over_the_lowest_form_eV": {"r²SCAN": 0.0}}, {"form": "B", "Ni": {"neighbours_A": {"Al": [2.75, 2.76, 2.76, 2.77, 2.78, 2.79, 2.79, 2.8], "Sc": [2.91, 2.93, 2.93, 2.94]}, "next_atom_beyond_those_A": 4.06, "Voronoi_volume_A3": 15.9, "from_the_nearest_Al_site_A": 0.02, "Bader_charge_e": -1.15, "moment_muB": 0.0}, "emptiest_Al_site_before_it_was_emptied": {"neighbours_A": {"Sc": [2.89, 2.89, 2.89, 2.89], "Al": [2.89, 2.89, 2.89, 2.89, 2.89, 2.89, 2.89, 2.89]}, "next_atom_beyond_those_A": 4.09, "Voronoi_volume_A3": 17.1}, "nearest_atom_to_that_site_now_A": 2.86, "Ni_to_that_A": 5.8, "over_the_lowest_form_eV": {"r²SCAN": 0.02}}, {"form": "C", "Ni": {"neighbours_A": {"Al": [2.75, 2.76, 2.76, 2.77, 2.77, 2.78, 2.79, 2.81], "Sc": [2.92, 2.92, 2.92, 2.93]}, "next_atom_beyond_those_A": 4.07, "Voronoi_volume_A3": 15.8, "from_the_nearest_Al_site_A": 0.02, "Bader_charge_e": -1.17, "moment_muB": 0.0}, "emptiest_Al_site_before_it_was_emptied": {"neighbours_A": {"Sc": [2.89, 2.89, 2.89, 2.89], "Al": [2.89, 2.89, 2.89, 2.89, 2.89, 2.89, 2.89, 2.89]}, "next_atom_beyond_those_A": 4.09, "Voronoi_volume_A3": 17.1}, "nearest_atom_to_that_site_now_A": 2.85, "Ni_to_that_A": 5.02, "over_the_lowest_form_eV": {"r²SCAN": 0.03}}, {"form": "D", "Ni": {"neighbours_A": {"Al": [2.73, 2.73, 2.73, 2.73, 2.81, 2.81, 2.81, 2.82], "Sc": [2.92, 2.92, 2.92, 2.92]}, "next_atom_beyond_those_A": 4.02, "Voronoi_volume_A3": 15.8, "from_the_nearest_Al_site_A": 0.05, "Bader_charge_e": -1.18, "moment_muB": 0.0}, "emptiest_Al_site_before_it_was_emptied": {"neighbours_A": {"Sc": [2.89, 2.89, 2.89, 2.89], "Al": [2.89, 2.89, 2.89, 2.89, 2.89, 2.89, 2.89, 2.89]}, "next_atom_beyond_those_A": 4.09, "Voronoi_volume_A3": 17.1}, "nearest_atom_to_that_site_now_A": 2.86, "Ni_to_that_A": 4.14, "over_the_lowest_form_eV": {"r²SCAN": 0.09}}], "main_hops": [{"hop": 1, "between_forms": ["A", "one that isn't listed"], "atoms_that_move_A": [["Al", 2.85]], "Al_at_the_top": {"neighbours_A": {"Al": [2.54, 2.54, 2.95, 2.96], "Sc": [2.77, 2.77]}, "next_atom_beyond_those_A": 3.44, "Voronoi_volume_A3": 21.7, "Bader_charge_e": -0.73, "moment_muB": -0.0}, "top_over_the_lowest_form_eV": {"r²SCAN": 1.12}}, {"hop": 2, "between_forms": ["one that isn't listed", "D"], "atoms_that_move_A": [["Al", 2.83]], "Al_at_the_top": {"neighbours_A": {"Al": [2.54, 2.54, 2.94, 2.95], "Sc": [2.77, 2.77]}, "next_atom_beyond_those_A": 3.43, "Voronoi_volume_A3": 21.6, "Bader_charge_e": -0.73, "moment_muB": -0.0}, "top_over_the_lowest_form_eV": {"r²SCAN": 1.13}}, {"hop": 3, "between_forms": ["D", "D"], "atoms_that_move_A": [["Ni", 4.19]], "Ni_at_the_top": {"neighbours_A": {"Al": [2.27, 2.27, 2.27, 2.27]}, "next_atom_beyond_those_A": 3.5, "Voronoi_volume_A3": 19.1, "Bader_charge_e": -2.52, "moment_muB": -0.0}, "top_over_its_two_ends_eV": {"r²SCAN": [1.15, 1.15]}, "top_over_the_lowest_form_eV": {"r²SCAN": 1.24}}], "lowest_route_in_any_direction": {"hops_in_a_repeat": 9, "repeat_A": 4.09, "highest_hop": 3, "migration_barrier_eV": {"r²SCAN": 1.24, "RPBE": 1.2}}}], "at_the_interface": [{"defect": "Ni in place of Al, with one Al vacancy", "searched": {"PET-MAD": {"starts": 242, "forms": 300, "paths": 473}, "r²SCAN": {"forms": 33, "paths": 33, "further_tops_looked_at": 30}}, "forms": [{"form": "A", "Ni": {"height_A": -2.22, "neighbours_A": {"Al": [2.2, 2.26, 2.26, 2.26, 2.29]}, "next_atom_beyond_those_A": 2.87, "Voronoi_volume_A3": 13.2, "from_the_nearest_Al_site_A": 1.6, "moment_muB": 0.0}, "emptiest_Al_site_before_it_was_emptied": {"height_A": -0.8, "neighbours_A": {"O": [1.89]}, "next_atom_beyond_those_A": 2.56, "Voronoi_volume_A3": 19.0}, "nearest_atom_to_that_site_now_A": 2.13, "Ni_to_that_A": 4.99, "host_atoms_well_off_their_sites": 1, "over_the_lowest_form_eV": {"r²SCAN": 0.0}}, {"form": "B", "Ni": {"height_A": -3.43, "neighbours_A": {"Al": [2.24, 2.46, 2.61, 2.67, 2.8, 2.85], "Sc": [2.59, 2.75]}, "next_atom_beyond_those_A": 3.08, "Voronoi_volume_A3": 14.8, "from_the_nearest_Al_site_A": 0.43, "moment_muB": 0.0}, "emptiest_Al_site_before_it_was_emptied": {"height_A": -0.8, "neighbours_A": {"O": [1.89]}, "next_atom_beyond_those_A": 2.56, "Voronoi_volume_A3": 19.0}, "nearest_atom_to_that_site_now_A": 2.14, "Ni_to_that_A": 2.79, "host_atoms_well_off_their_sites": 2, "over_the_lowest_form_eV": {"r²SCAN": 1.08}}, {"form": "C", "Ni": {"height_A": -3.53, "neighbours_A": {"Al": [2.32, 2.52, 2.59, 2.6, 2.69], "Sc": [2.51, 2.87]}, "next_atom_beyond_those_A": 3.03, "Voronoi_volume_A3": 15.2, "from_the_nearest_Al_site_A": 0.77, "moment_muB": 0.0}, "emptiest_Al_site_before_it_was_emptied": {"height_A": -0.8, "neighbours_A": {"O": [1.89]}, "next_atom_beyond_those_A": 2.56, "Voronoi_volume_A3": 19.0}, "nearest_atom_to_that_site_now_A": 2.23, "Ni_to_that_A": 3.24, "host_atoms_well_off_their_sites": 2, "over_the_lowest_form_eV": {"r²SCAN": 1.39}}, {"form": "D", "Ni": {"height_A": -3.11, "neighbours_A": {"Al": [2.37, 2.63, 2.65, 2.68, 2.68, 2.73, 2.8, 2.82], "Sc": [2.8, 2.88, 3.18]}, "next_atom_beyond_those_A": 3.78, "Voronoi_volume_A3": 14.9, "from_the_nearest_Al_site_A": 0.21, "moment_muB": -0.0}, "emptiest_Al_site_before_it_was_emptied": {"height_A": -0.8, "neighbours_A": {"O": [1.89]}, "next_atom_beyond_those_A": 2.56, "Voronoi_volume_A3": 19.0}, "nearest_atom_to_that_site_now_A": 2.22, "Ni_to_that_A": 4.64, "host_atoms_well_off_their_sites": 3, "over_the_lowest_form_eV": {"r²SCAN": 1.39}}, {"form": "E", "Ni": {"height_A": -3.13, "neighbours_A": {"Al": [2.37, 2.45, 2.66, 2.7, 2.73, 2.77, 2.79, 2.8], "Sc": [2.87, 2.9, 3.13]}, "next_atom_beyond_those_A": 3.72, "Voronoi_volume_A3": 14.7, "from_the_nearest_Al_site_A": 0.2, "moment_muB": 0.0}, "emptiest_Al_site_before_it_was_emptied": {"height_A": -0.6, "neighbours_A": {"O": [1.83, 1.89]}, "next_atom_beyond_those_A": 2.59, "Voronoi_volume_A3": 15.4}, "nearest_atom_to_that_site_now_A": 1.8, "Ni_to_that_A": 3.46, "host_atoms_well_off_their_sites": 3, "over_the_lowest_form_eV": {"r²SCAN": 1.73}}], "main_hops": [{"hop": 1, "between_forms": ["B", "C"], "atoms_that_move_A": [["Ni", 2.4], ["Al", 1.79], ["Al", 1.78]], "Ni_at_the_top": {"height_A": -3.61, "neighbours_A": {"Al": [2.25, 2.28, 2.48, 2.58, 2.67], "Sc": [2.35, 2.54]}, "next_atom_beyond_those_A": 3.47, "Voronoi_volume_A3": 13.5, "moment_muB": 0.0}, "top_over_its_two_ends_eV": {"r²SCAN": [0.73, 0.42]}, "top_over_the_lowest_form_eV": {"r²SCAN": 1.81}}, {"hop": 2, "between_forms": ["E", "one that isn't listed"], "atoms_that_move_A": [["Al", 2.18]], "Al_at_the_top": {"height_A": -0.86, "neighbours_A": {"O": [1.82]}, "next_atom_beyond_those_A": 2.36, "Voronoi_volume_A3": 20.6, "moment_muB": 0.0}, "top_over_the_lowest_form_eV": {"r²SCAN": 1.87}}, {"hop": 3, "between_forms": ["E", "D"], "atoms_that_move_A": [["Al", 1.73]], "Al_at_the_top": {"height_A": -0.95, "neighbours_A": {"O": [1.84]}, "next_atom_beyond_those_A": 2.39, "Voronoi_volume_A3": 20.1, "moment_muB": 0.0}, "top_over_its_two_ends_eV": {"r²SCAN": [0.15, 0.49]}, "top_over_the_lowest_form_eV": {"r²SCAN": 1.88}}], "lowest_route_along_[10-1]": {"hops_in_a_repeat": 20, "repeat_A": {"[10-1]": 8.67, "[-12-1]": 5.0}, "highest_hop": 3, "migration_barrier_eV": {"r²SCAN": 1.88, "PBEsol": 1.34, "RPBE": 1.58}}, "lowest_route_along_[-12-1]": {"hops_in_a_repeat": 20, "repeat_A": {"[10-1]": 8.67, "[-12-1]": 5.0}, "highest_hop": 3, "migration_barrier_eV": {"r²SCAN": 1.88, "PBEsol": 1.34, "RPBE": 1.58}}}], "result": {"in the perfect crystal": {"migration_barrier_eV": {"r²SCAN": 1.24, "RPBE": 1.2}}, "along [10-1]": {"migration_barrier_eV": {"r²SCAN": 1.88, "PBEsol": 1.34, "RPBE": 1.58}}, "along [-12-1]": {"migration_barrier_eV": {"r²SCAN": 1.88, "PBEsol": 1.34, "RPBE": 1.58}}, "segregation_energy_eV_negative_if_bound": {"r²SCAN": -2.76, "PBEsol": -2.33, "RPBE": -2.51}, "easiest_top_over_the_lowest_state_in_the_perfect_crystal_eV": {"r²SCAN": -0.87, "PBEsol": -0.99, "RPBE": -0.93}, "easiest_direction_less_the_perfect_crystal_eV": {"r²SCAN": 0.64, "PBEsol": -0.11, "RPBE": 0.38}, "with_the_segregation_energy_counted": {"about": "That difference plus the segregation energy is the change in the activation energy of the flux that this defect carries, while it's dilute and in equilibrium with the perfect crystal. A strongly bound one soon fills its sites, and then gains less. Another defect may carry more.", "easiest_direction_less_the_perfect_crystal_eV": {"r²SCAN": -2.12, "PBEsol": -2.44, "RPBE": -2.13}, "agreement": "The methods agree on the sign. In r²SCAN, PBEsol and RPBE that flux has a lower activation energy along the interface. They span 0.32 eV, or 13% of the largest."}, "log10_rates": {"about": "The common logarithm of (kT/h) exp(−E/kT), per second, with that migration barrier as E. The prefactor is assumed, and entropies and correlation are left out, so it may be off by a few powers of ten. It's for a defect that is already there.", "at_100_C": {"easiest direction": {"r²SCAN": -12.5, "PBEsol": -5.2, "RPBE": -8.4, "spread": 7.3}, "perfect crystal": {"r²SCAN": -3.9, "PBEsol": -6.7, "RPBE": -3.3, "spread": 3.4}}, "at_400_C": {"easiest direction": {"r²SCAN": -0.9, "PBEsol": 3.1, "RPBE": 1.3, "spread": 4.0}, "perfect crystal": {"r²SCAN": 3.9, "PBEsol": 2.3, "RPBE": 4.2, "spread": 1.9}}}}, "structures": {"of": "Ni in place of Al, with one Al vacancy, at the interface, relaxed in r²SCAN", "cell_A": [[8.6688, 5.0049, 0.0], [-8.6688, 5.0049, 0.0], [-0.9895, 0.6145, 26.0755]], "interface_at_z_A": 13.04, "symbols": "Sc Sc Sc Si Si Si Si O O O O O O O O Al Al Al Al Al Al Al Al Al Sc Sc Sc Sc Sc Sc Sc Sc Sc Sc Sc Sc Sc Sc Sc O O O O O O O O Si Si Si Si O O O O O O O O Si Si Si Si O O O O O O O O Si Si Si Si O O O O O O O O Si Si Si Si O O O O O O O O Sc Sc Al Al Al Al Al Al Al Al Al Al Al Al Al Al Al Al Al Al Al Al Al Al Al Al Al Al Al Al Al Al Al Al Al Al Al Al Al Al Al Al Al Al Al Al Al Al Al Al Al Ni", "lowest_form_A": [[6.62, 5.9, 24.07], [3.77, 0.8, 24.43], [0.77, 5.94, 24.16], [2.35, 1.06, 21.57], [6.81, -1.49, 21.54], [7.24, 3.11, 21.75], [2.38, 6.01, 21.69], [2.1, 2.58, 21.96], [6.52, -0.01, 22.06], [7.32, 4.43, 22.68], [1.9, 7.37, 22.42], [2.56, 5.07, 23.05], [7.75, 2.05, 22.97], [7.21, -2.46, 22.8], [2.21, 0.18, 22.99], [-0.45, 3.31, 24.2], [0.95, 0.93, 24.43], [4.86, -1.76, 24.42], [5.02, 3.24, 24.4], [6.53, 0.67, 23.71], [2.22, 3.28, 23.62], [2.31, 8.43, 23.85], [3.84, 5.72, 24.38], [-0.73, 8.46, 24.28], [1.84, 8.48, 0.44], [7.61, -1.42, 0.4], [4.7, 3.5, 0.65], [4.73, 6.84, 2.91], [1.86, 1.86, 2.89], [7.64, 1.87, 2.88], [7.65, 5.2, 5.25], [4.78, 0.17, 5.23], [1.87, 5.18, 5.25], [1.9, 8.5, 7.72], [7.65, -1.49, 7.65], [4.77, 3.49, 7.62], [4.75, 6.92, 10.06], [1.98, 1.75, 9.89], [7.74, 1.86, 9.96], [3.36, 3.11, 13.68], [-0.8, 5.63, 13.94], [0.14, 0.3, 13.49], [3.89, -2.1, 13.45], [0.64, 3.47, 13.28], [5.28, 1.25, 13.36], [5.98, 6.33, 13.72], [1.24, 7.97, 14.23], [0.06, 4.42, 14.48], [4.3, 2.06, 14.41], [4.69, 6.9, 14.47], [0.33, 9.2, 14.7], [3.4, 0.82, 15.01], [7.7, -1.76, 15.11], [7.55, 3.67, 15.13], [3.6, 5.8, 14.97], [1.18, 4.86, 15.54], [5.16, 2.72, 15.61], [5.2, -2.26, 15.77], [1.02, 0.05, 15.9], [2.5, 0.54, 16.34], [6.64, -1.85, 16.37], [6.5, 3.28, 16.28], [2.54, 5.48, 16.16], [2.42, 1.87, 17.23], [6.53, -0.4, 17.04], [6.18, 4.62, 17.12], [2.22, 6.86, 16.94], [3.16, 4.41, 17.2], [7.12, 2.16, 17.27], [7.16, -2.96, 17.42], [3.18, -0.65, 17.18], [2.81, 3.14, 18.14], [6.98, 0.76, 18.07], [6.93, 5.62, 18.14], [2.8, 7.99, 17.94], [4.08, 2.81, 19.09], [-0.25, 5.39, 18.69], [-0.32, 10.0, 18.58], [4.14, 7.44, 18.64], [1.54, 3.5, 19.05], [5.86, 0.88, 19.22], [5.99, 5.78, 19.46], [1.69, 8.3, 19.06], [0.45, 4.42, 19.78], [4.89, 1.83, 20.11], [4.83, 6.8, 19.94], [0.56, 9.26, 19.7], [3.84, 0.9, 20.92], [-0.66, 3.47, 20.45], [-0.38, 8.25, 20.55], [3.71, 6.0, 20.81], [1.14, 5.39, 20.88], [5.8, 2.73, 21.12], [5.46, -2.07, 20.86], [1.25, 0.4, 20.58], [4.26, -0.3, 12.36], [7.67, -3.02, 13.09], [3.27, 1.0, 0.58], [4.73, -1.46, 0.64], [0.36, 1.06, 0.51], [0.39, 6.03, 0.5], [1.86, 3.58, 0.49], [6.16, 1.06, 0.61], [6.2, 6.02, 0.57], [7.58, 3.56, 0.48], [3.34, 6.02, 0.43], [6.21, -0.67, 2.89], [7.64, -3.14, 2.86], [3.28, -0.66, 2.9], [3.28, 4.37, 2.9], [4.75, 1.84, 2.93], [0.4, 4.36, 2.86], [0.41, 9.37, 2.87], [1.85, 6.85, 2.87], [6.19, 4.36, 2.93], [0.42, 2.69, 5.26], [1.87, 0.17, 5.25], [6.23, -2.33, 5.24], [6.22, 2.67, 5.26], [7.66, 0.19, 5.26], [3.32, 2.69, 5.24], [3.3, 7.68, 5.27], [4.76, 5.2, 5.28], [0.44, 7.69, 5.26], [3.34, 1.04, 7.51], [4.8, -1.59, 7.51], [0.42, 1.01, 7.6], [0.44, 6.0, 7.62], [1.88, 3.53, 7.64], [6.19, 0.99, 7.66], [6.22, 5.98, 7.69], [7.64, 3.49, 7.59], [3.32, 5.98, 7.67], [6.42, -0.68, 10.41], [7.67, -3.17, 10.09], [1.91, -3.49, 10.1], [4.89, 1.9, 10.09], [3.8, -0.47, 9.64], [0.5, 4.29, 10.03], [0.18, 9.44, 9.83], [3.38, 4.29, 10.17], [6.2, 4.37, 10.14], [2.19, 7.73, 12.81], [6.95, 1.26, 12.58], [2.16, 2.98, 12.4], [1.3, 0.35, 12.09], [2.09, 8.66, 10.82]], "top_of_the_easiest_route_A": [[6.62, 5.9, 24.07], [3.77, 0.8, 24.43], [0.77, 5.94, 24.16], [2.35, 1.06, 21.57], [6.81, -1.49, 21.54], [7.24, 3.11, 21.75], [2.38, 6.01, 21.69], [2.1, 2.58, 21.96], [6.52, -0.01, 22.06], [7.32, 4.43, 22.68], [1.9, 7.37, 22.42], [2.56, 5.07, 23.05], [7.75, 2.05, 22.97], [7.21, -2.46, 22.8], [2.21, 0.18, 22.99], [-0.45, 3.31, 24.2], [0.95, 0.93, 24.43], [4.86, -1.76, 24.42], [5.02, 3.24, 24.4], [6.53, 0.67, 23.71], [2.22, 3.28, 23.62], [2.31, 8.43, 23.85], [3.84, 5.72, 24.38], [-0.73, 8.46, 24.28], [1.85, 8.46, 0.44], [7.62, -1.43, 0.41], [4.72, 3.48, 0.65], [4.76, 6.82, 2.89], [1.88, 1.84, 2.9], [7.66, 1.85, 2.89], [7.71, 5.15, 5.25], [4.8, 0.14, 5.26], [1.9, 5.16, 5.24], [1.94, 8.45, 7.55], [7.68, -1.54, 7.71], [4.81, 3.48, 7.71], [4.92, 6.78, 9.76], [2.06, 1.87, 9.92], [7.7, 1.7, 9.9], [3.24, 3.16, 13.77], [-0.92, 5.64, 14.01], [-0.13, 0.62, 13.37], [3.79, -2.0, 13.58], [0.54, 3.54, 13.24], [5.26, 1.46, 13.29], [5.73, 6.44, 13.67], [0.92, 8.33, 13.5], [-0.01, 4.43, 14.49], [4.31, 2.18, 14.41], [4.58, 7.01, 14.64], [0.2, 9.41, 14.44], [3.52, 0.82, 14.95], [7.65, -1.75, 15.13], [7.54, 3.76, 15.09], [3.56, 5.85, 15.08], [1.12, 4.87, 15.55], [5.16, 2.81, 15.61], [5.18, -2.22, 15.91], [1.1, 0.05, 15.63], [2.52, 0.52, 16.22], [6.65, -1.8, 16.43], [6.53, 3.35, 16.26], [2.46, 5.48, 16.2], [2.42, 1.85, 17.13], [6.55, -0.33, 17.05], [6.2, 4.68, 17.11], [2.13, 6.86, 16.99], [3.1, 4.4, 17.22], [7.16, 2.22, 17.24], [7.19, -2.9, 17.48], [3.12, -0.68, 17.1], [2.77, 3.1, 18.11], [7.01, 0.84, 18.06], [6.94, 5.66, 18.16], [2.77, 8.0, 17.93], [4.04, 2.78, 19.07], [-0.23, 5.43, 18.69], [-0.32, 10.02, 18.57], [4.12, 7.46, 18.63], [1.48, 3.43, 19.01], [5.88, 0.94, 19.21], [5.98, 5.8, 19.45], [1.69, 8.35, 19.07], [0.44, 4.41, 19.76], [4.88, 1.84, 20.11], [4.82, 6.82, 19.94], [0.55, 9.28, 19.71], [3.83, 0.9, 20.91], [-0.68, 3.48, 20.44], [-0.39, 8.26, 20.54], [3.71, 6.02, 20.81], [1.17, 5.36, 20.85], [5.79, 2.75, 21.12], [5.46, -2.06, 20.85], [1.23, 0.42, 20.6], [4.08, -0.13, 12.57], [7.37, -2.77, 12.85], [3.29, 0.99, 0.59], [4.74, -1.47, 0.64], [0.38, 1.04, 0.52], [0.4, 6.02, 0.5], [1.87, 3.56, 0.49], [6.18, 1.05, 0.61], [6.22, 6.0, 0.57], [7.59, 3.54, 0.48], [3.35, 6.01, 0.43], [6.22, -0.69, 2.9], [7.66, -3.16, 2.88], [3.31, -0.68, 2.9], [3.3, 4.34, 2.9], [4.77, 1.82, 2.95], [0.42, 4.33, 2.87], [0.44, 9.35, 2.87], [1.88, 6.83, 2.86], [6.22, 4.34, 2.93], [0.45, 2.65, 5.29], [1.91, 0.15, 5.25], [6.26, -2.36, 5.26], [6.25, 2.66, 5.3], [7.69, 0.13, 5.26], [3.35, 2.66, 5.28], [3.36, 7.64, 5.24], [4.8, 5.14, 5.27], [0.46, 7.65, 5.24], [3.38, 0.96, 7.61], [4.81, -1.52, 7.59], [0.49, 0.9, 7.71], [0.48, 5.96, 7.59], [1.92, 3.49, 7.62], [6.24, 0.97, 7.62], [6.3, 5.94, 7.56], [7.75, 3.51, 7.7], [3.36, 5.96, 7.58], [6.31, -0.79, 10.45], [7.83, -3.4, 10.01], [3.2, -0.77, 9.94], [3.47, 4.35, 10.24], [4.87, 1.72, 10.07], [0.58, 4.33, 10.03], [1.91, 6.81, 9.96], [6.49, 4.28, 10.09], [0.31, 7.81, 11.92], [4.02, 6.96, 12.09], [6.91, 1.13, 12.54], [2.08, 3.0, 12.44], [0.92, 0.48, 11.84], [0.47, 9.2, 9.9]]}, "notes_on_the_results": {"doubts": ["For Ni in place of Al, with one Al vacancy, at the interface: in this narrow cell it can travel through its periodic image, by a closed row of displaced atoms or by leaving a part of itself behind, which is no lone defect's route. Such forms, and the hops whose proposed paths do so, were set aside. "]}, "run_times": ["search for forms and paths on the learned potential PET-MAD, 2 runs (147 atoms): 2,066 to 7,177 s each on 16 vCPUs (AMD EPYC).", "r²SCAN relaxations of forms, paths and saddles in the DFT code, 28 runs (147 atoms): 13 to 216 s each on one H100.", "force constants on the learned potential PET-MAD, from which DFT's optimiser starts, 16 runs (147 atoms): 64 to 310 s each on 8 vCPUs (AMD EPYC, Intel Xeon).", "search for forms and paths on the learned potential PET-MAD, 27 runs (107 to 147 atoms): 2 to 1,358 s each on 8 vCPUs (AMD EPYC, Intel Xeon).", "r²SCAN single point, with a search for lower electronic states, in the DFT code, 15 runs (107 to 147 atoms): 21 to 36 s each on one H100.", "PBEsol stresses of the perfect crystal, for its lattice, in the DFT code (4 atoms): 5 s on 16 vCPUs (AMD EPYC).", "PBEsol single point, with a search for lower electronic states, in the DFT code, 6 runs (107 to 147 atoms): 17 to 33 s each on one H100.", "RPBE stresses of the perfect crystal, for its lattice, in the DFT code (4 atoms): 5 s on 16 vCPUs (AMD EPYC).", "RPBE single point, with a search for lower electronic states, in the DFT code, 6 runs (107 to 147 atoms): 17 to 22 s each on one H100.", "r²SCAN single point, with a search for lower electronic states, in the DFT code (148 atoms): 692 s on 16 vCPUs (AMD EPYC).", "PBEsol single point, with a search for lower electronic states, in the DFT code (148 atoms): 256 s on 16 vCPUs (AMD EPYC).", "RPBE single point, with a search for lower electronic states, in the DFT code (148 atoms): 283 s on 16 vCPUs (AMD EPYC).", "r²SCAN relaxations of forms, paths and saddles in the DFT code, 17 runs (107 atoms): 154 to 1,525 s each on 8 vCPUs (AMD EPYC 9755, Intel Xeon 6975P-C).", "r²SCAN single point, with a search for lower electronic states, in the DFT code (108 atoms): 405 s on 8 vCPUs (AMD EPYC).", "PBEsol single point, with a search for lower electronic states, in the DFT code (108 atoms): 174 s on 8 vCPUs (AMD EPYC).", "RPBE single point, with a search for lower electronic states, in the DFT code (108 atoms): 138 s on 8 vCPUs (AMD EPYC)."]}